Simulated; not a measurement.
{"formula": "Ac2ONI", "space_group": "I-4m2", "property": "orbital make-up of the electronic states", "method": {"name": "r²SCAN+rVV10, with Löwdin's projections of the states", "program": "our DFT code", "known_error": "In our tests on 61 crystals, our DFT code and VASP agreed within 0.05 eV on a centre and 1 point on a share nine times in ten, but another choice of orbitals often changes a share by 10 to 60% of itself, and typically moves a centre by 0.1 eV, or by 0.3 for an early metal's d and 0.7 for a metal's p."}, "notes": ["Our DFT code projects the states on free atoms' orbitals, made orthogonal by Löwdin's method, and our own script averages over energy, so counts and shares are approximate.", "A shell's centre is the mean energy of the middle 80% of its filled states, over all its element's atoms, and its marks are the means around their 10% and 90% points. Its count includes its share of the bonds, so a formally empty shell has one too.", "What a shell has below the lowest energy that is counted, as in the 2s bands of N, O and F, is left out, so its count can be short.", "Energies are from the valence-band top, and states are counted down to −12 eV. A shell may have gaps between its marks, so its centre is a mean and needn't be a level. Weight in a distant band can pull a mark far out, and the centre too.", "The shares of the highest filled and the lowest empty state are means over any states that are degenerate with them. Those within 0.3 eV can differ, since a flatter band nearby can outweigh that state.", "The d shell of Ac is wide enough to take in part of the neighbours' states, so its weight in the filled states can be too high.", "The f shell of Ac is empty in the free atom, so its count is mixed in from other states, and its weight in the filled states depends much on the projection.", "These states are calculated without spin–orbit coupling, which would split I 5p.", "The remaining notes are on the crystal's structure and ground state.", "The gap in r²SCAN+rVV10 is typically 20 to 30% too narrow, by our tests."], "caution": "Some of these results are doubtful; see the notes after them.", "structure": {"cell": {"a": 4.32, "c": 14.121}, "sites": [["Ac", "4e", 0, 0, 0.3325], ["O", "2c", 0, 0.5, 0.25], ["N", "2d", 0, 0.5, 0.75], ["I", "2a", 0, 0, 0]], "relaxed_in": "r²SCAN+rVV10", "starting_structure": "a calculated one from the Alexandria database"}, "values": {"filled_shells": {"Ac 6d": {"electrons_per_atom": 1.4, "centre_eV": -2.77, "lower_mark_eV": -6.4, "upper_mark_eV": -0.9}, "Ac 5f": {"electrons_per_atom": 0.4, "centre_eV": -2.37, "lower_mark_eV": -6.3, "upper_mark_eV": -0.6}, "O 2p": {"electrons_per_atom": 4.6, "centre_eV": -3.3, "lower_mark_eV": -4.1, "upper_mark_eV": -2.7}, "N 2p": {"electrons_per_atom": 3.8, "centre_eV": -1.18, "lower_mark_eV": -1.9, "upper_mark_eV": -0.4}, "I 5p": {"electrons_per_atom": 5.2, "centre_eV": -3.87, "lower_mark_eV": -4.7, "upper_mark_eV": -2.9}}, "shares_within_0.3_eV_of_the_valence_band_top_percent": {"N 2p": 70, "Ac 5f": 13, "Ac 6d": 8, "O 2p": 2, "I 5p": 1, "the rest": 7}, "shares_within_0.3_eV_of_the_conduction_band_bottom_percent": {"Ac 6d": 37, "N 2p": 2, "I 5p": 1, "O 2p": 1, "Ac 5f": 1, "the rest": 58}, "shares_of_the_highest_filled_state_percent": {"N 2p": 75, "Ac 5f": 17, "the rest": 7}, "shares_of_the_lowest_empty_state_percent": {"Ac 6d": 31, "N 2p": 3, "O 2p": 1, "the rest": 65}}, "ground_state": {"method": "r²SCAN+rVV10", "program": "our DFT code", "energy_above_hull_meV_per_atom": 0, "magnetic_order": "none"}, "notes_on_the_results": {"notes": ["The rest of the states lies in shells that aren't named, such as most elements' outer s, or in no orbital, as between the atoms. At the conduction-band bottom it is so large that the named shells are a poor description. Most metals' empty p shells aren't projected on, so their neighbours' counts and shares take in part of that weight."]}, "run_times": {"this_property": ["Our DFT code, r²SCAN+rVV10 single point with density of states (5 atoms, 6×6×6 k-mesh, 14×14×14 k-mesh for the density of states): 21 s on 16 vCPUs (Intel Xeon)."]}}